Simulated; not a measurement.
{"formula": "K3YF6", "space_group": "P2_1/c", "property": "Seebeck coefficient against doping and temperature", "of": {"carriers": "holes"}, "method": {"name": "Boltzmann equation at a constant relaxation time, on r²SCAN's bands with spin–orbit coupling", "program": "The DFT code and BoltzTraP2 26.3.1", "known_error": "In our only tests with gaps over 1 eV in r²SCAN, on three oxides and TiCoSb, whose gaps reach 2.2 eV, it fell short of all 14 measured coefficients, typically by a third. Our checks add no k-points between the lines that a note describes, so a value can occasionally be off by several times what they show, above all where many bands cross near an edge, as in a supercell."}, "notes": ["Each mass is that of one parabolic band with as many holes and the same conductivity or Seebeck coefficient.", "The values without an axis are for grains of all orientations side by side. In so low a symmetry the axes are the conductivity's principal ones, which are found anew at each doping and temperature.", "While one sign of carrier conducts, the coefficient depends on how the relaxation time changes with energy, and not on its length. The second set of values has scattering in proportion to the density of states, which in doped crystals missed measurements by more, nearly always falling short, and sometimes had the wrong sign.", "Doping only moves the Fermi level in the static crystal's bands, which is crude at 10²¹ per cm³. Phonon drag and polarons are left out, and whether the crystal can be so doped or so heated isn't calculated.", "The remaining notes are on the crystal's structure and ground state.", "The gap of a halide in r²SCAN is typically 25 to 35% too narrow, by our tests."], "caution": "Some of these results are doubtful; see the notes after them.", "structure": {"cell": {"a": 6.291, "b": 6.57, "c": 10.805, "beta": 124.17}, "sites": [["K", "2a", 0, 0, 0], ["K", "4e", 0.2224, 0.0556, 0.7426], ["Y", "2d", 0.5, 0, 0.5], ["F", "4e", 0.1706, 0.1786, 0.4496], ["F", "4e", 0.2507, 0.7328, 0.4225], ["F", "4e", 0.3965, 0.0643, 0.2751]], "relaxed_in": "r²SCAN", "starting_structure": "a calculated one from the Materials Project"}, "values": {"net_doping_per_cm3": [1e+18, 1e+19, 1e+20, 1e+21], "seebeck_coefficient_microvolt_per_K": {"300 K": [813, 614, 416, 215], "600 K": [871, 672, 474, 276], "900 K": [921, 722, 524, 327]}, "seebeck_coefficient_with_scattering_by_density_of_states_microvolt_per_K": {"300 K": [801, 602, 404, 207], "600 K": [859, 660, 462, 263], "900 K": [906, 708, 510, 312]}, "seebeck_coefficient_by_axis_microvolt_per_K": {"best conducting": {"300 K": [805, 606, 408, 206], "600 K": [851, 653, 454, 255], "900 K": [896, 697, 499, 301]}, "second": {"300 K": [827, 629, 430, 229], "600 K": [886, 688, 489, 291], "900 K": [934, 736, 538, 340]}, "third": {"300 K": [819, 620, 422, 223], "600 K": [904, 705, 507, 311], "900 K": [957, 759, 560, 363]}}, "conductivity_over_relaxation_time_1e18_per_ohm_m_s": {"300 K": [0.0011, 0.011, 0.11, 1.0], "600 K": [0.00058, 0.0058, 0.058, 0.55], "900 K": [0.00039, 0.0039, 0.039, 0.38]}, "conductivity_over_relaxation_time_by_axis_1e18_per_ohm_m_s": {"best conducting": {"300 K": [0.002, 0.02, 0.19, 1.8], "600 K": [0.00093, 0.0093, 0.092, 0.87], "900 K": [0.00056, 0.0056, 0.056, 0.53]}, "second": {"300 K": [0.00085, 0.0085, 0.085, 0.81], "600 K": [0.0005, 0.005, 0.05, 0.48], "900 K": [0.00036, 0.0036, 0.036, 0.35]}, "third": {"300 K": [0.00053, 0.0053, 0.052, 0.49], "600 K": [0.00032, 0.0032, 0.032, 0.31], "900 K": [0.00026, 0.0026, 0.026, 0.25]}}, "fermi_level_below_the_valence_band_top_eV": {"300 K": [-0.2, -0.14, -0.08, -0.02], "600 K": [-0.45, -0.33, -0.21, -0.09], "900 K": [-0.72, -0.54, -0.36, -0.18]}, "conductivity_mass_in_electron_masses": {"300 K": [25, 25, 25, 27], "600 K": [48, 48, 49, 51], "900 K": [72, 72, 72, 74]}, "seebeck_mass_in_electron_masses": {"300 K": [12, 12, 12, 11], "600 K": [9.3, 9.3, 9.3, 9.0], "900 K": [9.1, 9.1, 9.1, 9.1]}, "highest_power_factor_over_relaxation_time_1e10_W_per_m_K2_s": {"300 K": 4.7, "600 K": 4.2, "900 K": 4.1}, "doping_at_that_power_factor_per_cm3": {"300 K": 1e+21, "600 K": 1e+21, "900 K": 1e+21}, "seebeck_coefficient_at_that_power_factor_microvolt_per_K": {"300 K": 215, "600 K": 276, "900 K": 327}, "gap_of_these_bands_eV": 7.41}, "ground_state": {"method": "r²SCAN", "program": "dft", "energy_above_hull_meV_per_atom": 22, "magnetic_order": "none"}, "notes_on_the_results": {"notes": ["The holes are so heavy that they may hop rather than move in bands, which the calculation assumes.", "The bands have a gap of 7.41 eV, against a gap of 7.41 eV without spin–orbit coupling.", "Within 0.3 eV of their top, the valence bands have maxima at the zone-boundary point k = (0.5, 0, 0) (one valley), at the zone-boundary point k = (0, 0.5, 0.5) (one valley, 0.01 eV lower), at the zone-boundary point k = (0.5, 0, 0) (one valley, 0.09 eV lower), at the zone-boundary point k = (0.5, 0, −0.5) (one valley, 0.11 eV lower) and further off at other points. Here k is in the reciprocal axes of the conventional cell. Valleys with a barrier of under 15 meV between them count as one. Where two bands cross, the interpolation can make the crossing look like a valley.", "The sums count the calculated bands' states within 1.2 eV of the band edges, with BoltzTraP2's limit on the Fermi function's argument (fd._FD_XMAX) set to 60. For the second set, our script finds the mean squared velocity at each energy in bins of 0.005 meV, on up to eight randomly shifted k-meshes.", "BoltzTraP2 interpolated the bands from 370 k-points that symmetry leaves distinct, and misses further points near the edges by about 1 meV. The crystal's lattice planes lie up to 8.9 Å apart, so each k-point near a band edge was put on a line of 12 across the zone, at right angles to those planes. As a check, the sums were repeated with lines of half as many, and with a Fourier series that is smoother from one line to the next, each time with other random shifts. That changes the given tables of Seebeck coefficients and conductivities by 2% or less, with a coefficient's size taken as at least 86 μV/K and at most 500.", "The highest power factor is sought among the dopings of 10¹⁷ to 10²¹ per cm³ that give the coefficient the carriers' own sign, and leave the Fermi level within 0.5 eV of the gap. At 300, 600 and 900 K it is still rising at one of those limits."]}, "run_times": {"this_property": ["r²SCAN+SOC single point with band energies, 3 runs (20 atoms, 24 k-points): from 19 s (bands at 33 k-points) to 39 s (bands at 86 k-points) on 16 vCPUs (AMD EPYC), summing to 82 s.", "r²SCAN+SOC single point with band energies, 2 runs (20 atoms, 24 k-points): 1.8 min (bands at 129 k-points) and 2.2 min (bands at 128 k-points) on 16 vCPUs (Intel Xeon).", "BoltzTraP2, band interpolation and Boltzmann transport, 3 runs (20 atoms, 34 bands): from 20 s (247 irreducible k-points) to 29 s (370 irreducible k-points) on 4 vCPUs (AMD EPYC), summing to 73 s.", "BoltzTraP2, band interpolation and search for valleys (20 atoms, 34 bands, 119 irreducible k-points): 3 s on 4 vCPUs (Intel Xeon).", "Together these used 91 vCPU-minutes."]}}